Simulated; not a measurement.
{"formula": "Mg3ZnO4", "space_group": "P4/mmm", "property": "point defect", "of": {"defect": "interstitial Mg"}, "method": {"name": "DD-RSH-CAM supercell at one k-point, with the atoms held where r²SCAN left them after a search in PBEsol, and corrected for its size", "program": "VASP 6.6.1, with our DFT code for the band gap and the permittivities, and pydefect 0.10.1 for the correction", "known_error": "This sort of defect wasn't checked systematically, but donors' levels deeper than 0.1 eV were 0.4 eV from measured ones on average, and anion vacancies' 0.2 eV."}, "notes": ["Charges from +2 to 0 were calculated, in a supercell of 96 atoms whose images lie 10.3 Å apart. There, at one mean-value k-point, away from Γ, VASP relaxed six defect structures with PBEsol, and then, with r²SCAN, the best at each charge that the defect held. A relaxation stops, often at its first step in the second functional, once it is predicted to gain under 4 meV more in the first or 8 meV in the second, and that gain is counted. One that runs out of steps may have up to 50 meV left. The size correction (after Kumagai and Oba) uses a static permittivity of 11.9 to 12.4 by axis.", "VASP then ran DD-RSH-CAM on four of the defect's structures and on the perfect cell, with the atoms held. Those are the states that were stable in r²SCAN or might become so, and the hybrid hasn't tested any other charge. The valence-band top is the perfect cell's highest level, moved by r²SCAN's step from its k-point to the true top, and the gap of 6.5 eV is DD-RSH-CAM's by our DFT code. DD-RSH-CAM's share of exact exchange falls from 100% at short range to 29% at long range, which is the inverse of the crystal's electronic permittivity, and is half way between at 0.3 Å.", "Only its likeliest places were calculated, so a lower one may have been missed. Only the nearest neighbours are listed, so longer bonds may be left out.", "In our tests on nine oxides of Zn, Cd or main-group metals, DD-RSH-CAM's gap was always wider than the measured one, by 0.7 eV on average. So this gap may be too wide, and levels may lie nearer one edge or both than is given.", "The remaining notes are on the crystal's structure and ground state.", "The gap in r²SCAN is typically 20 to 30% too narrow, by our tests."], "caution": "Some of these results are doubtful; see the notes after them.", "structure": {"cell": {"a": 2.987, "c": 8.439}, "sites": [["Mg", "1a", 0, 0, 0], ["Mg", "2h", 0.5, 0.5, 0.2505], ["Zn", "1b", 0, 0, 0.5], ["O", "1c", 0.5, 0.5, 0], ["O", "1d", 0.5, 0.5, 0.5], ["O", "2g", 0, 0, 0.2476]], "relaxed_in": "r²SCAN", "starting_structure": "a calculated one from the Alexandria database"}, "values": {"host_band_gap_eV": 6.49, "stable_charges": [2, 1, 0], "further_charges_may_be_stable": true, "transition_levels": [{"charges": "+2/+1", "above_valence_band_eV": 5.19, "below_conduction_band_eV": 1.3}, {"charges": "+1/0", "above_valence_band_eV": 5.68, "below_conduction_band_eV": 0.81}]}, "ground_state": {"method": "r²SCAN", "program": "our DFT code", "energy_above_hull_meV_per_atom": 24, "magnetic_order": "none"}, "notes_on_the_results": {"notes": ["As the Fermi level rises through the gap, the defect's charge goes from +2 to +1, then 0. (+2/+1) lies 5.19 eV above the valence-band top and 1.30 eV below the conduction-band bottom. (+1/0) lies 5.68 eV above the valence-band top and 0.81 eV below the conduction-band bottom. No negative state was found to be stable in the gap.", "Counting from the valence-band top, the study from r²SCAN's energies, in HSE06's gap of 4.5 eV, has (+2/+1) at 3.19 eV; (+1/0) not settled. That puts (+2/+1) 1.33 eV below HSE06's conduction-band bottom. That study's energy at a charge of +1 isn't plain r²SCAN's, whose self-interaction tends to spread a carrier. The trapped electron's energy is taken from its orbital, as calculated in the same structure without that carrier. Not all of that study's levels are settled.", "At a charge of +2, it has 4 O at 1.83 to 1.92 Å. At a charge of +1, with one unpaired electron and 36% of the atoms' spin on one Zn, it has 4 O at 1.87 to 2.12 Å and 1 Zn at 2.22 Å, and one Zn atom has moved 0.9 Å away from it. At a charge of 0, it has 4 O at 1.89 to 2.17 Å and 1 Zn at 2.16 Å, and one Zn atom has moved 0.8 Å away from it.", "With self-interaction taken out, the study in r²SCAN traps an electron 1.33 eV from the conduction-band bottom, at a charge of +1. Methods can differ by half an eV or more on such a carrier, even on one structure.", "No run was made at a negative charge, since the search stops where PBEsol shows no level of the defect's own for more electrons, so such a state isn't ruled out.", "Another form of this crystal is 2 meV per atom lower, so this one may be unstable to a distortion that this supercell can't hold."]}, "run_times": {"this_property": ["Our DFT code, r²SCAN DFPT permittivity and Born charges with their ground state (8 atoms, 128 k-points, further k-points of its own for the field's response): 11 s on 4 vCPUs (AMD EPYC).", "Our DFT code, RPA@r²SCAN dielectric matrix at one q-point with its ground state (8 atoms, 9 k-points, 676 empty bands, 150 eV screening cutoff): 7 s on 4 vCPUs (AMD EPYC).", "Our DFT code, DD-RSH-CAM single point (8 atoms, 147 k-points): 14 s on 16 vCPUs (AMD EPYC).", "Our DFT code, DD-RSH-CAM's screened stand-in single point with band energies (8 atoms, 147 k-points, bands at 3 k-points): 28 s on 16 vCPUs (AMD EPYC).", "Our DFT code, r²SCAN single point (8 atoms, 128 k-points): 5 s on 4 vCPUs (AMD EPYC).", "Our DFT code, HSE06 single point with band energies (8 atoms, 147 k-points, bands at 3 k-points): 23 s on 16 vCPUs (AMD EPYC).", "Our DFT code, r²SCAN single point with band energies (8 atoms, 288 k-points, bands at 4 k-points): 7 s on 4 vCPUs (AMD EPYC).", "Our DFT code, r²SCAN DFPT Γ-point phonons, permittivity and Born charges with their ground state (8 atoms, 128 k-points, further k-points of its own for the field's response): 21 s on 4 vCPUs (AMD EPYC).", "pydefect, finite-size charge corrections, 13 runs: 2 to 3 s each on 4 vCPUs, summing to 30 s.", "Its runs, timed or not, include those on the perfect crystal, and the semilocal search for the defect's structures."]}}